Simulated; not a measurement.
{"formula": "MgNiRh2B", "space_group": "P4/mmm", "property": "Bader charges", "method": {"name": "r²SCAN, with Bader's analysis of the density", "program": "our DFT code", "known_error": "In our tests on over 100 crystals, our DFT code's and VASP's mean charges of an element differed by 0.01 e in the median, and by about 0.3 e at most, in perchlorates, where our DFT code's match a calculation with all the electrons."}, "notes": ["A Bader charge is not an oxidation state: in a salt it's usually smaller, and in an alloy it also counts how the atoms share the space.", "Our own script averages the atoms' charges, and gives any maximum of the density on a bond between two like atoms of a non-metal or metalloid to those atoms.", "Electrons between the atoms, as in an electride, count as an atom's unless the density has a maximum there.", "The remaining notes are on the crystal's structure and ground state.", "r²SCAN can give a metal moments that are too large, or that the real one lacks, and can choose the wrong order."], "values": {"mean_charges_e": {"Mg": 1.62, "Ni": -0.09, "Rh": -0.7, "B": -0.13}, "mean_basin_volumes_Å3": {"Mg": 5.5, "Ni": 13.2, "Rh": 19.2, "B": 6.5}}, "structure": {"cell": {"a": 4.073, "c": 3.836}, "sites": [["Mg", "1a", 0, 0, 0], ["Ni", "1c", 0.5, 0.5, 0], ["Rh", "2e", 0, 0.5, 0.5], ["B", "1d", 0.5, 0.5, 0.5]], "relaxed_in": "r²SCAN", "starting_structure": "a calculated one from the Alexandria database"}, "ground_state": {"method": "r²SCAN", "program": "our DFT code", "energy_above_hull_meV_per_atom": 77, "magnetic_order": "ferromagnetic"}, "run_times": {"this_property": ["Our DFT code, r²SCAN single point with Bader charges (5 atoms, 1,458 k-points, spin-polarised): 45 s on 4 vCPUs (AMD EPYC)."]}}